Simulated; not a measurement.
{"property": "capture of carriers at a defect's level", "host": "crystalline InGaZnO₄, with Ga and Zn ordered in rows", "formula": "InGaZnO4", "space_group": "P2/m", "defect": "Cr on a site of Ga", "symbol": "Cr_Ga", "level": "(+2/+1)", "series": ["Capture at the levels of Cr_Ga in crystalline InGaZnO₄, with Ga and Zn ordered in rows", "Capture at the (+2/+1) level of Cr_Ga in crystalline InGaZnO₄, with Ga and Zn ordered in rows, alone and with a neighbouring defect", "Capture at the (+2/+1) level of defects on a site of Ga in crystalline InGaZnO₄, with Ga and Zn ordered in rows", "Capture at the (+2/+1) level of Cr on a cation's site, in several hosts"], "method": "Every value is calculated by DFT, and not measured, in our plane-wave PAW DFT code. Each is under its method's name: the screened hybrid HSE06; DD-r²SCAN, which is r²SCAN with a share of 1/ε∞ = 0.247 of unscreened exact exchange; the middle-range hybrid HISS; or plain r²SCAN, whose gap is too narrow. The cell has 168 sites, on r²SCAN's lattice, with one mean-value k-point and smooth cutoffs centred on 510 eV (HSE06 and HISS) and 540 eV (DD-r²SCAN and r²SCAN). Each charge's start came from a search of many sites, shapes and spins in r²SCAN and HSE06. HSE06 relaxed those starts. To find two states that a downhill path joins, one charge's structure is then given the other charge and relaxed. Each method relaxed both states at those spins, and followed each along the line through the minima, with closed shells kept unpolarised. Lower electronic states were searched for at both minima's structures, and not at the other points. The points take a looser SCF tolerance than the default, which moved a test's energy by under 0.2 meV. Where the carrier leaves its orbital on the defect, the difference of the two curves is extended as a straight line. Levels have Kumagai and Oba's correction (Phys. Rev. B 89, 195205), and count from that method's own band edges. The ions beyond the cell are added, as a second vibration that a point charge displaces, to the relaxation energies, Huang–Rhys factors, light, barriers and cross-sections. Cross-sections follow Alkauskas, Yan and Van de Walle (Phys. Rev. B 90, 075202), on each method's anharmonic curves. All take HSE06's electron–phonon coupling with the bands within 26 meV of the edge, uncorrected for the cell's charge, and a point charge's Sommerfeld factor at HSE06's harmonic mean mass. That analysis is by our own code. There is no spin–orbit coupling, dispersion term, vibrational entropy or narrowing of the gap by vibrations.", "lab_check": {"result": "This kind missed most of the marks that were set before it was compared with measurements. Only its levels passed. The figures are HSE06's, mostly for Si, Ge and GaN, and no gate oxide or silicon nitride was checked.", "levels": "Passed in HSE06 and DD-r²SCAN, and missed in the other two. 55 of 57 were found, and missed by 0.13 eV on average (10% of the gap), and by up to 0.67. DD-r²SCAN's missed by 0.13, HISS's by 0.18 and r²SCAN's by 0.28. Differences within a host missed by 0.14 eV, which is 90% of their mean size, though those over 0.2 eV had the right sign in 93% of pairs. The only three in oxides (Ga₂O₃ and ZnO) were all about 0.4 eV too shallow (34 to 71% of their depth). HSE06's gaps of GaN and AlN are 8% too narrow, and the other hybrids' 5 to 16% too wide. Oxides' gaps may be further off.", "relaxation_energies": "Missed. 20 were too large by 0.17 eV on average (53% of the measured mean), as an offset and not a factor, and the other hybrids' were larger still. In GaN about 0.07 eV of that comes from how the measured ones are defined. Changes within a host were good to 28%, and those over 0.1 eV had the right sign in 96% of pairs. Ten phonon energies were 37% too low, largely as they leave out the ions beyond the cell.", "light": "Missed. All 16 energies were too low, by 0.45 eV on average (17%; DD-r²SCAN's missed by 12% and HISS's by 11%) and by up to 1.3 in ZnO, though changes over 0.2 eV within a host all had the right sign. Ten widths in GaN were within 11% on average, but their order was unreliable.", "cross_sections": "Missed badly. 30 of 44 got a value. The 16 that release under three times their relaxation energy were off by a median factor of 10, and by up to 10⁵. The other 14 were off by a median factor of about 6,000, and by up to 10¹⁰ or more, nearly all too low, as were all 7 at attractive centres.", "barriers": "Missed. The cross-sections' own had a value for only 11, which missed by 0.02 eV on average, or as much as their size. Of the 16 classical barriers on the curves, 8 were under 0.1 eV, and the rest were 0.12 to 2.3 eV. So a high barrier or a small cross-section here doesn't show that the real capture is slow."}, "known_error": "A random sample, of 69 levels of 25 defects, was repeated in HSE06 in a cell about twice as large, at one k-point. In gaps over 2 eV the levels moved by 0.3% of the gap on average, the relaxation energies by 1.5% of their mean and the barriers by 5% of theirs. In narrower gaps those were 1.3%, 7% and 27%, the last mostly in a few cases. Cross-sections typically moved under twofold, but at worst by over 10⁵ (in Ge). By the later, fuller set of those repeats, about one in nine distances between the minima, and one in seven Huang–Rhys factors, moved by 10% or more. Searching 26 crossings in all coordinates changed their barriers by about 20% of their mean, and lowered 5 by over 0.1 eV. In a small cell, VASP's HSE06 repeated 172 sums of the two relaxation energies to 0.3% of their mean in the wider gaps, and to 0.5% in the narrower. In one more it ended in another electronic state, and was 55% higher. A barrier that rests on an extended curve is rough. Searching 47 defects again, with three times the random moves, found a state that was over 0.1 eV lower at 5 of their 154 stable charges (3%), all in oxides.", "definitions": "Q is the mass-weighted distance along the straight line from the higher charge's minimum (x = 0) to the lower's (x = 1). A charge's relaxation energy is its energy at the other's structure above its own minimum. Its phonon energy is from the cell's curvature along Q about that minimum, and its Huang–Rhys factor counts the phonons in its relaxation. A barrier on the curves is the least classical energy at which the two states meet, with the carrier at its band's edge. Tunnelling or a crossing off the line can make a real activation energy far lower, and a repulsive centre's field adds to it. Marcus's is (released − λ)²/4λ, for the mean relaxation energy λ, where the two are within twofold. A capture is inverted if it releases more than the final charge's relaxation energy. Light's energies are vertical ones, between the level and that band's edge. They're given where they lie in the gap and both charges keep the carrier on the defect, and don't show that it glows. A width is at half height, for a Gaussian. It takes one vibration along the line for all those in the cell, and so is narrower than they would give wherever soft and stiff ones both take part. A cross-section is for direct capture by many phonons alone, into one final structure, and is the coefficient over √(3kT/m), with the density-of-states mass. It leaves out capture through excited or hydrogen-like states, other vibrations, Auger capture and light, so a real one can be far larger. The carrier is taken to be in its band, though many oxides trap holes by themselves. A host's atom between the sites, with an empty site beside it, has sometimes just swung aside by about 1 Å, with its bonds whole. A small v is a vacancy.", "notes_with_values_in_HSE06_unless_they_name_another_method": ["Some of these results are doubtful; see the notes after them."], "band_gap_eV": {"HSE06": 3.02, "DD-r²SCAN": 4.08, "HISS": 4.04, "r²SCAN": 1.79}, "level_above_valence_band_eV": {"HSE06": 0.44, "DD-r²SCAN": 0.64, "HISS": 0.49, "r²SCAN": 0.02}, "distance_between_the_minima_u½Å": {"HSE06": 2.33, "DD-r²SCAN": 2.3, "HISS": 2.33, "r²SCAN": 2.24}, "longest_move_of_an_atom_Å": {"HSE06": 0.16, "DD-r²SCAN": 0.15, "HISS": 0.16, "r²SCAN": 0.15}, "part_of_each_relaxation_energy_from_ions_beyond_the_cell_eV": 0.26, "states": [{"charge": 2, "net_spin_μB": 1, "structure_in_HSE06": "One Cr lies on a 5-fold site of Ga, with 5 O at 1.62 to 2.15 Å.", "relaxation_is_a_rough_one_from_an_extended_curve_in": "r²SCAN", "relaxation_energy_eV": {"HSE06": 1.01, "DD-r²SCAN": 1.07, "HISS": 1.15, "r²SCAN": 0.84}, "phonon_energy_meV": {"HSE06": 36, "DD-r²SCAN": 38, "HISS": 39, "r²SCAN": 32}, "Huang_Rhys_factor": {"HSE06": 25.0, "DD-r²SCAN": 25.0, "HISS": 27.0, "r²SCAN": 22.0}}, {"charge": 1, "net_spin_μB": 2, "structure_in_HSE06": "One Cr lies on a 5-fold site of Ga, with 5 O at 1.74 to 2.09 Å.", "relaxation_energy_eV": {"HSE06": 1.09, "DD-r²SCAN": 1.16, "HISS": 1.24, "r²SCAN": 0.91}, "phonon_energy_meV": {"HSE06": 35, "DD-r²SCAN": 37, "HISS": 38, "r²SCAN": 32}, "Huang_Rhys_factor": {"HSE06": 28.0, "DD-r²SCAN": 28.0, "HISS": 29.0, "r²SCAN": 24.0}}], "electron_capture": {"reaction": "Cr_Ga(+2) + e⁻ → Cr_Ga(+1)", "centre": "attractive", "energy_released_eV": {"HSE06": 2.58, "DD-r²SCAN": 3.44, "HISS": 3.55, "r²SCAN": 1.77}, "Marcus's_barrier_eV": {"HSE06": 0.55, "DD-r²SCAN": 1.22, "HISS": 1.16, "r²SCAN": 0.23}, "emitted_light_eV": {"HSE06": 1.49, "DD-r²SCAN": 2.28, "HISS": 2.32, "r²SCAN": 0.87}, "its_width_at_0_K_eV": {"HSE06": 0.52, "DD-r²SCAN": 0.55, "HISS": 0.57, "r²SCAN": 0.48}, "doubts_on_the_cross_section": "An attractive centre often captures much faster through its hydrogen-like states.", "direct_multiphonon_cross_section_at_300_K_cm²": {"HSE06": 8.2e-21, "DD-r²SCAN": "under 1e-24", "HISS": "under 1e-24", "r²SCAN": 5.3e-18}, "in_HSE06": {"coupling_eV_per_u½Å": 0.0094, "coupling_taken_at": "Cr_Ga(+2)", "Sommerfeld_factor_at_300_K": 14.0, "coefficient_at_300_K_cm³_per_s": 1.9e-13, "cross_section_cm²": {"150 K": 1.1e-21, "450 K": 6e-20}, "its_activation_energy_near_300_K_eV": 0.11}}, "hole_capture": {"reaction": "Cr_Ga(+1) + h⁺ → Cr_Ga(+2)", "centre": "repulsive", "energy_released_eV": {"HSE06": 0.44, "DD-r²SCAN": 0.64, "HISS": 0.49, "r²SCAN": 0.02}, "barrier_rests_on_an_extended_curve_in": "r²SCAN", "barrier_on_the_curves_eV": {"HSE06": 0.09, "DD-r²SCAN": 0.05}, "Marcus's_barrier_eV": {"HSE06": 0.09, "DD-r²SCAN": 0.05, "HISS": 0.1, "r²SCAN": 0.21}, "absorbed_light_that_frees_the_carrier_eV": {"HSE06": 1.53, "DD-r²SCAN": 1.8, "HISS": 1.73, "r²SCAN": 0.93}, "doubts_on_the_cross_section": "The coupling along the line is very weak, as it is where symmetry forbids it, so other vibrations, or a band just past the edge, may carry the capture.", "direct_multiphonon_cross_section_at_300_K_cm²": {"HSE06": 4.2e-22, "DD-r²SCAN": 2.3e-21, "HISS": 2.6e-22, "r²SCAN": 2.9e-24}, "its_range_among_the_hybrids_in_decades": 0.9, "in_HSE06": {"coupling_eV_per_u½Å": 0.0012, "coupling_taken_at": "Cr_Ga(+2)", "Sommerfeld_factor_at_300_K": 0.00055, "coefficient_at_300_K_cm³_per_s": 3.4e-15, "cross_section_cm²": {"150 K": 1.3e-23, "450 K": 2.2e-21}, "its_activation_energy_near_300_K_eV": 0.12}}, "agreement_between_methods": {"the_level_lies": {"in the gap's lower half": "HSE06, DD-r²SCAN, HISS and r²SCAN"}, "the_lower_barrier_on_the_curves_is": {"the hole's": "HSE06, DD-r²SCAN and HISS", "neither, within 0.05 eV or both too high": "r²SCAN"}, "the_electron's_capture_is": {"inverted": "HSE06, DD-r²SCAN, HISS and r²SCAN"}, "the_hole's_capture_is": {"not inverted": "HSE06, DD-r²SCAN, HISS and r²SCAN"}, "range_of_λ_among_the_hybrids_as_percent_of_its_mean": 13}, "atoms_in_HSE06": {"orbital_that_takes_the_carrier": "By Löwdin's projections at x = 0.5 and one k-point, which can make like atoms differ, it has 62% on Cr1 (mostly d) and 16% on O1 (mostly p), and 1% on the half of the atoms that is furthest from the defect.", "bonds_and_near_distances_that_change_most_Å_from_+2_to_+1": ["In1–O4 2.399 → 2.270", "Zn2–O1 2.167 → 2.042", "O1–Zn1 2.167 → 2.044", "O1–Cr1 1.624 → 1.741", "O4–Cr1 1.799 → 1.899", "O5–Cr1 2.155 → 2.089"], "columns": "atom | place at x = 0, in Å from the defect's middle | move to x = 1, in Å | moments at x = 0 and 1, in μB | Bader charges likewise", "nearest_atoms": ["Cr1 | 0.00 0.00 0.00 | -0.02 -0.01 -0.08 | 0.98 1.87 | 2.21 2.10", "O1 | 1.40 0.81 -0.09 | 0.08 0.04 -0.13 | -0.08 0.01 | -0.98 -1.18", "O2 | -1.50 0.88 -0.21 | -0.06 0.05 -0.04 | 0.03 0.02 | -1.16 -1.24", "O3 | 0.01 -1.74 -0.20 | 0.01 -0.07 -0.04 | 0.03 0.02 | -1.16 -1.24", "O4 | -0.10 -0.06 1.79 | 0.05 0.03 0.03 | 0.03 0.03 | -1.19 -1.27", "O5 | 0.05 0.03 -2.15 | -0.03 -0.01 -0.01 | 0.00 0.00 | -1.30 -1.30", "Ga1 | 1.59 0.92 -2.74 | 0.00 0.00 0.08 | 0.00 0.01 | 1.96 1.98", "Zn1 | 3.38 -0.06 0.02 | -0.08 0.03 -0.01 | 0.00 0.00 | 1.37 1.37", "Zn2 | 1.64 2.97 0.02 | -0.01 -0.09 -0.01 | 0.00 0.00 | 1.37 1.37", "In1 | 1.67 0.97 3.05 | -0.03 -0.02 -0.07 | 0.00 0.01 | 1.98 1.98"]}, "curves_in_HSE06": {"columns": "x | Q in u½Å | the cell's energy in eV above its own minimum, of Cr_Ga(+2) | of Cr_Ga(+1). Brackets mark a point that the curve leaves out, as one charge's electrons are changing their state there or before it, and a dash one that wasn't obtained.", "points": ["-1.62 | -3.78 | 2.619 | –", "-1.22 | -2.84 | 1.417 | (4.247)", "-0.82 | -1.91 | 0.616 | 2.895", "-0.41 | -0.97 | 0.152 | 1.709", "0.00 | 0.00 | 0.000 | 0.834", "0.25 | 0.58 | 0.052 | 0.463", "0.50 | 1.17 | 0.201 | 0.203", "0.75 | 1.75 | 0.441 | 0.050", "1.00 | 2.33 | (0.751) | 0.000", "1.42 | 3.31 | (0.935) | 0.136", "1.88 | 4.38 | – | 0.596", "2.35 | 5.48 | – | 1.399", "2.84 | 6.63 | – | 2.602"]}, "host_crystal": {"primitive_cell_Å": ["6.6346 0.0248 0.0275", "-1.6479 2.8543 0.0000", "1.6985 0.9806 8.6074"], "supercell_matrix": [[-2, -3, 1], [0, 3, -1], [-1, -3, -1]], "nearest_image_Å": 13.2, "means_over_directions_in_r²SCAN": {"optical_permittivity": 4.05, "static_permittivity": 11.9, "mean_longitudinal_optical_phonon_meV": 70}, "masses_of_one_band_and_valley_in_HSE06": {"electron": {"density_of_states": 0.25, "harmonic_mean": 0.25}, "hole": {"density_of_states": 2.1, "harmonic_mean": 1.7}}}, "notes_on_the_results": {"notes_with_values_in_HSE06_unless_they_name_another_method": ["In HSE06 the carrier changes its orbital on the defect between the minima. The curves keep to one orbital, so barriers beyond that change are less sure."]}, "run_times": ["HSE06 relaxation and search for lower electronic states in our DFT code, 3 runs (168 atoms): 28 to 47 s each on one H200.", "HSE06 in our DFT code: both charges' relaxations, the points of both curves, and the searches for lower electronic states (168 atoms): 386 s on one H200.", "HSE06 relaxation of the perfect supercell, and band edges in the primitive cell, in our DFT code (168 atoms): 20 s on one H200.", "HSE06 electron–phonon couplings with the band edges in our DFT code (168 atoms): 121 s on one H200.", "DD-r²SCAN in our DFT code: both charges' relaxations, the points of both curves, and the searches for lower electronic states (168 atoms): 442 s on one H200.", "DD-r²SCAN relaxation of the perfect supercell, and band edges in the primitive cell, in our DFT code (168 atoms): 27 s on one H200.", "HISS in our DFT code: both charges' relaxations, the points of both curves, and the searches for lower electronic states (168 atoms): 397 s on one H200.", "HISS relaxation of the perfect supercell, and band edges in the primitive cell, in our DFT code (168 atoms): 41 s on one H200.", "r²SCAN in our DFT code: both charges' relaxations, the points of both curves, and the searches for lower electronic states (168 atoms): 1,603 s on 32 vCPUs (AMD EPYC).", "r²SCAN relaxation of the perfect supercell, and band edges in the primitive cell, in our DFT code (168 atoms): 18 s on 32 vCPUs (AMD EPYC)."]}